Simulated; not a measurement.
{"formula": "Cu9In4", "space_group": "P-43m", "property": "dilute substitutional solute", "of": {"solute": "S"}, "method": {"name": "r²SCAN supercell, relaxed in a fixed cell and corrected for its strain", "program": "dft", "known_error": "In pure non-magnetic metals, plain r²SCAN missed 22 measured heats of solution by 0.13 eV on average and up to 0.5, 32 changes of volume by 0.6 Å³ and up to 3.8, with transition metals' the worst, and 18 bindings with a vacancy by 0.07 eV and up to 0.2, and all three heats at saturation were 0.3 to 0.7 eV too high; no compound was checked."}, "notes": ["An element's sites are numbered in the order in which the structure lists them."], "values": {"replaces": "Cu", "site": ["Cu", "4e", 0.0975, 0.0975, 0.0975], "heat_of_solution_from_its_element_eV": 0.44, "chemical_potential_of_the_replaced_atom_for_that_heat_from_its_element_eV": 0.0, "heat_of_solution_at_saturation_eV": 1.73, "change_of_volume_Å3_per_solute_atom": 6.1}, "structure": {"cell": {"a": 9.093}, "sites": [["Cu", "4e", 0.0975, 0.0975, 0.0975], ["Cu", "4e", 0.3343, 0.3343, 0.3343], ["Cu", "4e", 0.8305, 0.8305, 0.8305], ["Cu", "6f", 0.3526, 0, 0], ["Cu", "6g", 0.1425, 0.5, 0.5], ["Cu", "12i", 0.1744, 0.1744, 0.5287], ["In", "4e", 0.6328, 0.6328, 0.6328], ["In", "12i", 0.3081, 0.3081, 0.0361]], "relaxed_in": "r²SCAN", "starting_structure": "a calculated one from the Materials Project"}, "ground_state": {"method": "r²SCAN", "program": "dft", "energy_above_hull_meV_per_atom": 16, "magnetic_order": "none"}, "notes_on_the_results": {"notes": ["One atom of S took the place of one of Cu or In in a supercell of 104 atoms that repeats every 12.9 Å, and the atoms were relaxed in the fixed cell. Each of eight unlike sites was calculated.", "Its heat of solution on Cu1 is 0.44 eV, counted from orthorhombic S₈ (space group Fddd). That is for the growth of the host that favours the solute most, with a chemical potential, counted from the element at 0 K, of 0.00 eV for Cu, in equilibrium with solid Cu₇In₃ from the Materials Project and solid Cu₁₀In₇ from the Materials Project. The heat would be 0.47 eV on In1, 0.68 eV on In2, 0.73 eV on Cu6, 0.96 eV on Cu4, 1.20 eV on Cu3, 1.28 eV on Cu5 and 1.48 eV on Cu2, in the growth that favours each. At saturation the heat on Cu1 is 1.73 eV, with chemical potentials, counted from the elements at 0 K, of −1.28 eV for S and 0.00 eV for Cu, in equilibrium with solid Cu₇In₃ from the Materials Project, solid Cu₁₀In₇ from the Materials Project and solid InS from the Materials Project. The higher the heat at saturation, the less dissolves.", "With the S on Cu1, relaxing moves the nearest atoms: 9 Cu by 0.07 Å outwards on average; 3 In by 0.11 Å outwards. The S ends 0.27 Å off the site, and as nearest neighbours has 9 Cu at 2.32 to 2.78 Å and 3 In at 3.07 Å. By the cell's stress and the host's bulk modulus, each atom of S would swell the crystal by 6.1 Å³, or 42% of a mean atom's volume. This state has no moments, and no run started with one on the solute.", "On In1 the S would change the volume by −2.4 Å³, ends 0.55 Å off the site, and has 9 Cu at 2.37 to 2.72 Å. On In2 it would change the volume by −1.8 Å³, and has 11 Cu at 2.33 to 3.41 Å and 2 In at 3.39 Å. On Cu6 it would change the volume by +12.0 Å³, ends 0.78 Å off the site, and has 3 Cu at 2.18 to 2.44 Å. On Cu4 it would change the volume by +10.6 Å³, ends 0.71 Å off the site, and has 5 Cu at 2.23 to 2.47 Å.", "No site between the atoms was calculated. Each cell was relaxed again after the S had been pushed 0.3 Å off its place, so that no symmetry could hold it. That lowered the cell's energy by 0.04 eV for the lone S on Cu6 and 0.34 eV for the lone S on Cu2, and the results above are for those forms. A lower form may still have been missed. Zero-point motion and the entropy of vibrations are left out."]}, "run_times": {"this_property": ["Choice of a supercell: 1 s on 16 vCPUs (AMD EPYC).", "r²SCAN single point, 25 runs: from 46 s (52 atoms, 250 k-points) to 28 min (104 atoms, 5×5×5 k-mesh) on 16 vCPUs, summing to 2.9 h.", "r²SCAN relaxation in a fixed cell, 26 runs (104 atoms, 16 k-points): from 37 s (4 steps) to 19 min (10 steps) on 16 vCPUs, summing to 1.8 h.", "Together these used 76 vCPU-hours.", "Its runs, timed or not, include those on the perfect crystal, but not any shared ones behind its elements' energies and its competing phases."]}}